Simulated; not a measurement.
{"formula": "Y6NiTe2", "space_group": "P-62m", "property": "magnetic moments under pressure", "method": {"name": "r²SCAN+rVV10, from cells of slightly less and more volume with the shape and atoms relaxed, at 0 K", "program": "dft", "known_error": "In our tests of r²SCAN on three strongly magnetic metals, the net moment's fall with pressure was within 12% of the measured one in two of them, but three times too small in YFe₂, and in 29 crystals whose d ln m/d ln V was 1 or more, another meta-GGA found no magnetic order in half, and typically differed by a factor of two in the rest."}, "notes": ["The values leave out spin–orbit coupling."], "caution": "The crystal's structure or ground state is in some doubt; see the notes after the results.", "structure": {"cell": {"a": 8.362, "c": 3.929}, "sites": [["Y", "3f", 0.4036, 0, 0], ["Y", "3g", 0.763, 0, 0.5], ["Ni", "1a", 0, 0, 0], ["Te", "2d", "1/3", "2/3", 0.5]], "relaxed_in": "r²SCAN+rVV10", "starting_structure": "a calculated one from the Alexandria database"}, "values": {"log_moment_slope_with_log_volume": 0.5, "hydrostatic_bulk_modulus_GPa": 63.4}, "ground_state": {"method": "r²SCAN+rVV10", "program": "dft", "energy_above_hull_meV_per_atom": 16, "magnetic_order": "antiferromagnetic", "kind_of_order_is_decided_in_this_method": false}, "notes_on_the_results": {"notes": ["With 2% less and more volume (steps of 0.02 in ln V), and the shape and atoms relaxed, in the same magnetic order, the pressure changes by +1.32 and −1.22 GPa, which is a bulk modulus of 63.4 GPa. Each 1% of volume changes a by 0.33% and c by 0.34%.", "The integral of the spin density's size, which is 0.27 μB per atom, changes by −1.01% when squeezed and by +0.98% when stretched, so d ln m/d ln V is 0.50.", "The remaining notes are on the crystal's structure and ground state.", "The magnetic order is undecided, since the lowest states are too close to rank with confidence. DFT often gives a metal weak moments that the real one lacks, so this one's may not be real.", "In its magnetic order, a distortion strains the crystal by up to 0.3% and shifts atoms by up to 0.02 Å, which is averaged out in the structure that is given."]}, "run_times": {"this_property": ["r²SCAN+rVV10 relaxation in a fixed cell, 6 runs (18 atoms, 198 k-points, spin-polarised): from 2.9 min (3 steps) to 5.3 min (4 steps) on 16 vCPUs (Intel Xeon), summing to 24 min."]}}